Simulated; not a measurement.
{"reaction": "TiCp(OMe)3 + H2 → TiH(OMe)3 + CpH", "what": "Exchange of Cp in (cyclopentadienyl)trimethoxotitanium with H2, in the gas", "ligands": {"Cp": "cyclopentadienyl", "OMe": "methoxo"}, "about": "Each species is calculated as one uncharged molecule in vacuum, in its lowest form found, whatever its form in a real solid, liquid or vapour. Molecules are chosen to fill series, and some have never been made.", "series": ["Exchange of X in Ti(OMe)3X with H2, in the gas", "Exchange of Cp in TiCp(OMe)3 with a co-reactant, in the gas"], "method": {"program": "The DFT code, in Gaussian basis sets, with all electrons and scalar relativity (X2C).", "structures": "Shapes, conformers and spins were searched with the learned potential OrbMol-v2. The lowest few of each spin were then relaxed in PBE0-D3(BJ), which also gave the harmonic vibrations. That used x2c-TZVPPall on C and H, and the energies' basis on other atoms.", "energies": "Single points on those structures, each with a search for lower electronic states, in x2c-TZVPPall (quadruple zeta from K on) with added diffuse functions, and with no counterpoise correction. Open shells are unrestricted, and so is a singlet where that lowers it. Each species has the spin that is lowest in ωB97M-V, which is the main method. ωB97M(2) is a double hybrid.", "CCSD(T)": "On restricted Hartree–Fock orbitals, in x2c-TZVPPall, plus MP2's change on going to x2c-QZVPPall with added diffuse functions. Hf to Hg instead have cc-pwCVTZ-PP and cc-pwCVQZ-PP, with core potentials. The valence is correlated, with any shells just under it, and the rest is frozen. It isn't extrapolated to a complete basis.", "thermal_terms": "An ideal gas at 1 bar, of rigid rotors with PBE0-D3(BJ)'s unscaled harmonic vibrations. The entropy of modes under about 100 cm⁻¹ is damped by Grimme's formula. Only one conformer counts, so entropies and free energies of floppy molecules are rough. All the methods share these terms, and the spin–orbit shift.", "charges_and_bond_orders": "Intrinsic charges and spin populations come from the DFT code's own form of intrinsic atomic orbitals, and bond orders are Wiberg–Mayer indices in similar orbitals.", "spin_orbit_coupling": "Only degenerate radicals' first-order lowering is counted, from their PBE0 orbitals, or for a free atom from the DFT code's built-in PBE atom."}, "check_against_measurements": "This reaction counts as unchecked, as the check had too few cases like it. On 30 measured exchange enthalpies (nearly all the mean, per ligand, of replacing all of a centre's halides, methyls or hydrides with HF or water), ωB97M-V is off by a mean of 5 kJ/mol (11%), and passes the marks that were set beforehand.", "check_of_the_search": "Of 139 random reactions that were searched again, with 2.5 times the effort and other random starts, 0 of 263 species and 2 of 32 saddles came out over 4 kJ/mol lower. The largest fall in a barrier was 41 kJ/mol (13%). The reaction enthalpies moved by a mean of 0.1 kJ/mol (0.04%). That leaves out 1 whose repeat hadn't ended.", "products_less_reactants": {"enthalpy_at_298_K_kJ_per_mol": {"ωB97M-V": 127.9, "PBE0-D3(BJ)": 133.4, "r²SCAN-D4": 147.3, "ωB97M(2)": 144.9, "CCSD(T)": 142.8}, "agreement": "The 5 values agree on its sign. They span 19 kJ/mol, or 15% of ωB97M-V's.", "its_parts_kJ_per_mol": {"ωB97M-V electronic energy": 120.5, "spin–orbit shift": 0.0, "PBE0-D3(BJ) zero-point energy": 11.7, "heating to 298 K": -4.3}, "PBE0-D3(BJ)_entropy_at_298_K_J_per_mol_K": 71, "ωB97M-V_Gibbs_energy_at_1_bar_kJ_per_mol": {"298 K": 107, "500 K": 94, "700 K": 83}, "D3(BJ)_dispersion's_part_of_PBE0's_value_kJ_per_mol": 21.1}, "barrier": {"path": "One step, in the reactant's spin, in which one molecule of the co-reactant binds to the centre, and passes a hydrogen to the leaving ligand's donor atom. No other mechanism was searched, and one may be faster.", "search": "It's the lowest found in 40 tries with the learned potential OrbMol-v2, refined in PBE0-D3(BJ). Only the potential's own saddle, which lies close by, was followed downhill to both sides.", "check_against_measurements": "This kind of step is unchecked, as the check had no such case. A check on 9 measured activation energies (of β-hydride elimination from alkyls of B, Al and Ga, and of the decay of SiH4, Si2H6 and GeH4) missed its marks, as only 5 gave a saddle in PBE0. With ωB97M-V added for such saddles, 9 of the same cases give one, and ωB97M-V is off by a mean of 10 kJ/mol (6.3%), and most on Si2H6, whose saddle lies under its products. Its changes between like molecules are 83% off, and too few are clear for a verdict.", "from_the_separate_reactants_to_the_saddle_without_tunnelling": {"enthalpy_at_298_K_kJ_per_mol": {"ωB97M-V": 202.6, "PBE0-D3(BJ)": 183.9, "r²SCAN-D4": 184.2, "ωB97M(2)": 207.9, "CCSD(T)": 207.5}, "agreement": "The 5 values agree on its sign. They span 24 kJ/mol, or 12% of ωB97M-V's.", "its_parts_kJ_per_mol": {"ωB97M-V electronic energy": 203.1, "spin–orbit shift": 0.0, "PBE0-D3(BJ) zero-point energy": 4.9, "heating to 298 K": -5.5}, "PBE0-D3(BJ)_entropy_at_298_K_J_per_mol_K": -104, "ωB97M-V_Gibbs_energy_at_1_bar_kJ_per_mol": {"298 K": 234, "500 K": 257, "700 K": 282}, "D3(BJ)_dispersion's_part_of_PBE0's_value_kJ_per_mol": -1.9}, "saddle_in_PBE0-D3(BJ)": {"imaginary_wavenumber_cm⁻¹": 998, "breaking": [{"bond": "H–H", "length_Å": 1.146, "order": 0.3}, {"bond": "Ti–C", "length_Å": 3.123, "order": 0.08}], "forming": [{"bond": "C–H", "length_Å": 1.32, "order": 0.48}, {"bond": "Ti–H", "length_Å": 1.802, "order": 0.46}], "moving_hydrogen's_intrinsic_charge_e": 0.18, "centre's_intrinsic_charge_e": 1.4, "atoms_Å": "Ti 0.000 0.000 0.000; C -2.907 0.349 1.085; C -3.622 -0.894 0.964; C -3.393 -1.397 -0.290; C -2.657 -0.437 -1.040; C -2.427 0.674 -0.247; H -3.056 1.079 1.869; H -4.092 -1.414 1.787; H -3.690 -2.371 -0.650; H -2.359 -0.552 -2.071; H -2.029 1.632 -0.552; C -0.098 1.077 -2.856; O 0.185 0.255 -1.775; H 0.329 0.651 -3.769; H 0.326 2.078 -2.715; H -1.179 1.186 -3.006; C 1.238 2.099 1.751; O 0.283 1.490 0.939; H 0.784 2.393 2.702; H 1.630 2.997 1.264; H 2.072 1.421 1.957; C 1.894 -2.087 1.202; O 1.343 -1.080 0.419; H 2.534 -2.728 0.589; H 2.503 -1.659 2.005; H 1.109 -2.701 1.652; H -0.993 -1.086 1.041; H -1.813 -0.344 1.341"}}, "rates": {"method": "Transition-state theory for this one path, with no tunnelling or recrossing, for a free precursor molecule in 100 Pa of the co-reactant. It's capped where the step or its reverse would outrun the collisions of hard spheres 5 Å across. It's the forward rate alone, in the high-pressure limit, so a small molecule at a reactor's pressure can be far slower, and a surface far faster. The rates aren't checked against measurements, and an error of 10 kJ/mol changes one 8-fold at 300 °C. The methods share their entropies, whose error can be tenfold too, and isn't in the spread.", "200 °C": {"log10_of_the_rate_per_s": {"ωB97M-V": -18.1, "PBE0-D3(BJ)": -16.0, "r²SCAN-D4": -16.0, "ωB97M(2)": -18.7, "CCSD(T)": -18.6}, "spread_across_methods_in_powers_of_ten": 2.6, "in_ωB97M-V": {"set_by": "the saddle", "ΔH_kJ_per_mol": 200, "log10_of_the_prefactor_of_exp(−ΔH/RT)_per_s": 4.0}}, "300 °C": {"log10_of_the_rate_per_s": {"ωB97M-V": -14.2, "PBE0-D3(BJ)": -12.5, "r²SCAN-D4": -12.5, "ωB97M(2)": -14.7, "CCSD(T)": -14.7}, "spread_across_methods_in_powers_of_ten": 2.2, "in_ωB97M-V": {"set_by": "the saddle", "ΔH_kJ_per_mol": 199, "log10_of_the_prefactor_of_exp(−ΔH/RT)_per_s": 4.0}}, "400 °C": {"log10_of_the_rate_per_s": {"ωB97M-V": -11.5, "PBE0-D3(BJ)": -10.1, "r²SCAN-D4": -10.1, "ωB97M(2)": -11.9, "CCSD(T)": -11.9}, "spread_across_methods_in_powers_of_ten": 1.9, "in_ωB97M-V": {"set_by": "the saddle", "ΔH_kJ_per_mol": 199, "log10_of_the_prefactor_of_exp(−ΔH/RT)_per_s": 3.9}}}, "species": [{"species": "TiCp(OMe)3", "name": "(cyclopentadienyl)trimethoxotitanium", "formula": "C8H14O3Ti", "spin": "singlet", "starts_relaxed": {"by the learned potential": 32, "by DFT, until clearly higher": 3}, "in_PBE0-D3(BJ)": {"bonds_to_the_centre": [{"ligand": "Cp", "count": 1, "binds": "by 5 of its 5 possible donor atoms", "distances_Å": {"Ti–C": [2.373, 2.377, 2.378, 2.394, 2.395]}, "sum_of_those_bonds'_orders": 1.08, "ligand's_intrinsic_charge_e": -0.35}, {"ligand": "OMe", "count": 2, "distances_Å": {"Ti–O": 1.797}, "bond_order": 0.99, "relaxed_force_constant_N_per_m": 343, "ligand's_intrinsic_charge_e": -0.34}, {"ligand": "OMe", "count": 1, "distances_Å": {"Ti–O": 1.812}, "bond_order": 0.95, "relaxed_force_constant_N_per_m": 296, "ligand's_intrinsic_charge_e": -0.37}], "angles_degrees": {"Cp–Ti–O": [114, 115], "O–Ti–O": [103, 104, 106]}, "centre's_charge_e": {"intrinsic": 1.43, "Bader": 2.19}, "dipole_moment_D": 1.84, "highest_filled_level_eV": -6.84, "orbital_gap_eV": 6.23, "zero_point_energy_kJ_per_mol": 551.2, "entropy_at_298_K_J_per_mol_K": 526, "strongest_harmonic_infrared_bands_[cm⁻¹,km/mol]": [[828, 175], [1164, 228], [1189, 263], [1200, 642], [2984, 276]], "atoms_Å": "Ti 0.000 0.000 0.000; C -1.685 -0.288 1.652; C -1.813 -1.350 0.737; C -2.171 -0.810 -0.513; C -2.291 0.590 -0.363; C -1.992 0.911 0.969; H -1.383 -0.371 2.685; H -1.613 -2.390 0.940; H -2.302 -1.366 -1.429; H -2.526 1.293 -1.147; H -1.959 1.905 1.388; C -0.161 0.617 -3.009; O 0.304 0.386 -1.728; H 0.024 1.656 -3.305; H -1.239 0.426 -3.092; H 0.353 -0.037 -3.722; C 0.858 2.223 1.946; O 0.867 1.266 0.948; H 0.134 1.983 2.735; H 0.606 3.210 1.541; H 1.848 2.292 2.409; C 1.429 -2.254 1.358; O 1.006 -1.479 0.290; H 2.120 -3.027 1.005; H 1.951 -1.648 2.109; H 0.588 -2.756 1.855"}}, {"species": "H2", "name": "hydrogen", "formula": "H2", "smiles": "[H][H]", "spin": "singlet"}, {"species": "TiH(OMe)3", "name": "hydridotrimethoxotitanium", "formula": "C3H10O3Ti", "spin": "singlet", "starts_relaxed": {"by the learned potential": 32, "by DFT, until clearly higher": 1}, "in_PBE0-D3(BJ)": {"bonds_to_the_centre": [{"ligand": "H", "count": 1, "distances_Å": {"Ti–H": 1.7}, "bond_order": 0.84, "relaxed_force_constant_N_per_m": 171, "ligand's_intrinsic_charge_e": -0.31}, {"ligand": "OMe", "count": 3, "distances_Å": {"Ti–O": 1.771}, "bond_order": 1.03, "relaxed_force_constant_N_per_m": 388, "ligand's_intrinsic_charge_e": -0.34}], "angles_degrees": {"H–Ti–O": [105], "O–Ti–O": [114]}, "centre's_charge_e": {"intrinsic": 1.35, "Bader": 2.19}, "dipole_moment_D": 2.7, "highest_filled_level_eV": -7.74, "orbital_gap_eV": 7.01, "zero_point_energy_kJ_per_mol": 345.5, "entropy_at_298_K_J_per_mol_K": 454, "strongest_harmonic_infrared_bands_[cm⁻¹,km/mol]": [[696, 357], [1208, 1349], [1744, 318], [3015, 270], [3088, 175]], "atoms_Å": "Ti 0.000 0.000 0.000; H -0.875 -1.439 -0.230; C 0.208 0.537 3.047; O -0.182 0.360 1.725; H 0.088 1.584 3.340; H 1.255 0.252 3.191; H -0.414 -0.078 3.703; C -1.522 2.304 -1.411; O -0.788 1.175 -1.065; H -0.889 3.020 -1.943; H -2.351 2.022 -2.066; H -1.933 2.793 -0.522; C 2.817 -0.372 -1.242; O 1.656 -0.406 -0.479; H 2.678 0.231 -2.144; H 3.640 0.053 -0.660; H 3.095 -1.387 -1.541"}}, {"species": "CpH", "name": "cyclopentadiene", "formula": "C5H6", "smiles": "C1=CCC=C1", "spin": "singlet"}], "run_times": ["search over shapes, conformers and spins, with the learned potential OrbMol-v2, 4 runs (2 to 26 atoms): 10 to 173 s each on 4 vCPUs (AMD EPYC, Intel Xeon).", "PBE0-D3(BJ) relaxations and vibrations, in the DFT code (26 atoms): 368 s on 16 vCPUs (AMD EPYC).", "single points in four functionals, with PBE0's charges and bond orders, in the DFT code, 2 runs (26 to 28 atoms): 86 to 105 s each on 16 vCPUs (AMD EPYC).", "PBE0-D3(BJ) relaxations and vibrations, in the DFT code, 2 runs (2 to 11 atoms): 3 to 23 s each on 4 vCPUs (AMD EPYC).", "single points in four functionals, with PBE0's charges and bond orders, in the DFT code, 2 runs (2 to 11 atoms): 10 to 40 s each on 4 vCPUs (AMD EPYC).", "PBE0-D3(BJ) relaxations and vibrations, in the DFT code (17 atoms): 99 s on 8 vCPUs (AMD EPYC).", "single points in four functionals, with PBE0's charges and bond orders, in the DFT code (17 atoms): 61 s on 8 vCPUs (AMD EPYC).", "CCSD(T) in a triple-zeta basis, and MP2 in a quadruple-zeta one, in the DFT code, 2 runs (26 to 28 atoms): 46 to 57 s each on one H200.", "CCSD(T) in a triple-zeta basis, and MP2 in a quadruple-zeta one, in the DFT code (2 atoms): 3 s on 4 vCPUs (AMD EPYC).", "CCSD(T) in a triple-zeta basis, and MP2 in a quadruple-zeta one, in the DFT code (17 atoms): 211 s on 16 vCPUs (AMD EPYC).", "CCSD(T) in a triple-zeta basis, and MP2 in a quadruple-zeta one, in the DFT code (11 atoms): 24 s on 8 vCPUs (AMD EPYC).", "search for the saddle point, with the learned potential OrbMol-v2 (28 atoms): 918 s on 4 vCPUs (AMD EPYC).", "PBE0-D3(BJ) saddle search and vibrations, in the DFT code (28 atoms): 136 s on 16 vCPUs (AMD EPYC)."]}